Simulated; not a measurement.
{"formula": "ZrMnSi", "space_group": "Pnma", "property": "Bader charges", "method": {"name": "r²SCAN, with Bader's analysis of the density", "program": "our DFT code", "known_error": "In our tests on over 100 crystals, our DFT code's and VASP's mean charges of an element differed by 0.01 e in the median, and by about 0.3 e at most, in perchlorates, where our DFT code's match a calculation with all the electrons."}, "notes": ["A Bader charge is not an oxidation state: in a salt it's usually smaller, and in an alloy it also counts how the atoms share the space.", "Our own script averages the atoms' charges, and gives any maximum of the density on a bond between two like atoms of a non-metal or metalloid to those atoms.", "Electrons between the atoms, as in an electride, count as an atom's unless the density has a maximum there.", "The remaining notes are on the crystal's structure and ground state.", "r²SCAN can give a metal moments that are too large, or that the real one lacks, and can choose the wrong order.", "r²SCAN's large moments on Mn made several metals' volumes over 5% too large in our tests."], "caution": "The crystal's structure or ground state is in some doubt; see the notes after the results.", "structure": {"cell": {"a": 6.555, "b": 3.859, "c": 7.702}, "sites": [["Zr", "4c", 0.0228, 0.25, 0.1773], ["Mn", "4c", 0.1458, 0.25, 0.5613], ["Si", "4c", 0.2712, 0.25, 0.8741]], "relaxed_in": "r²SCAN", "starting_structure": "a calculated one from the Materials Project"}, "values": {"mean_charges_e": {"Zr": 1.42, "Mn": 0.08, "Si": -1.51}, "mean_basin_volumes_Å3": {"Zr": 14.6, "Mn": 14.0, "Si": 20.1}}, "ground_state": {"method": "r²SCAN", "program": "our DFT code", "energy_above_hull_meV_per_atom": 0, "magnetic_order": "antiferromagnetic"}, "notes_on_the_results": {"notes": ["The remaining notes are on the crystal's structure and ground state.", "Only estimates put some other structures of this formula higher, so one may still be lower. They rest partly on a stored DFT result in our DFT code's r²SCAN+rVV10, shifted by a fit to the scale of our DFT code's r²SCAN, and partly on a structure that a learned potential relaxed, and DFT didn't."]}, "run_times": {"this_property": ["Our DFT code, r²SCAN single point with Bader charges (12 atoms, 480 k-points, spin-polarised): 35 s on 16 vCPUs (AMD EPYC)."]}}